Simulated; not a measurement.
{"material": "amorphous SiO₂/largely crystalline HfO₂ with an oxide layer of Ge", "family": "dipole layers between amorphous silica and largely crystalline hafnia", "design": {"dopant": "Ge", "codopant": null, "share": 50}, "added_cations_1e14_per_cm2": {"Ge": 7.26}, "method": "Learned potentials made this structure. NEP89 quenched the two films, and PET-MAD relaxed them, and then, with every mass set to 25 u, melted the middle of the stack at 5000 K, held it at 3200 K for 4.5 ps, cooled it to 1400 K in 9 ps and then to 100 K, and relaxed it. r²SCAN at 500 eV (PAW, Γ point, dipole correction) then relaxed it for up to 12 steps, towards 0.12 eV/Å. Atoms tagged 0 stayed where the potentials put them, and those tagged 2 moved as one body. The undoped stacks' and crystalline oxides' values were calculated beforehand in the DFT code, with the same PAW files. A threshold shift is the vacuum step of a blank, which is the same stack with a layer of HfO₂, less this stack's.", "check_against_measurements": "This method missed its check: for six elements, differences between mean shifts were 0.32 V off, where 0.25 was allowed and predicting no change gives 0.44. That supports a large change's direction, and not its size. The other quantities are unchecked. No measured shift was compared for Ge.", "limits": "There is no silicon channel, gate metal or fixed charge, and the layer was put at the interface by hand. The potentials have no explicit long-range electrostatics. PET-MAD's energies favour large dipoles more than r²SCAN's do, so it probably exaggerates differences between layers. The slab's free faces can set its gap. The melt's height is fixed by an assumed volume for each oxide, which the added thickness mostly repeats.", "note": "This is one small glass. Its step scatters from glass to glass by 0.6 to 1.2 V, depending on the layer, so only the mean of many is a prediction. A state's shares are as the DFT code divides it among the atoms, and another division would give other shares.", "zero_of_the_shifts": "The blank only adds HfO₂ to HfO₂, which should shift nothing, yet its vacuum step lies 0.26 ± 0.05 V from that of the stack with no layer, for an unknown cause. So the zero of these shifts is unsure by about that much, and those from the blank were mostly more negative than the measured ones.", "threshold_shift_of_all_cells_V": {"mean": 0.011, "standard_error": 0.078, "cells": 122, "mean_from_the_stack_with_no_layer": 0.277}, "r2SCAN": {"vacuum_step_hafnia_less_silica_eV": -1.835, "slab_gap_eV": 4.245, "highest_filled_state_shares": {"Si": 0.0, "O": 0.96, "Hf": 0.02, "Ge": 0.01}, "lowest_empty_state_shares": {"Si": 0.0, "O": 0.53, "Hf": 0.27, "Ge": 0.19}, "threshold_shift_V": -0.186, "largest_force_left_eV_per_angstrom": 0.113, "dopants": {"Ge": {"effective_coordination_number": 4.27, "oxygen_bond_angstrom": 1.782, "share_of_its_oxygens_on_Si": 0.14, "share_of_its_oxygens_on_Hf": 0.68}}, "Si_O_Si_bridges": 43, "oxygens_on_one_Si": 10, "O_O_bonds": 0}, "structure_from_the_learned_potentials": {"cell_angstrom": [10.5, 10.5, 29.0], "elements": "Si O O Si O O Si O O O O O O O O O O O Si Si O Si O O O O Si Si O O Si O O Si Si O Si O Si Si O O O O Si Si O O O O O O O Si Si O O O Si Si Si O O Si O O O Si O O O Si O Hf Hf O Hf O O O Hf O O Hf O O O O O O Hf Hf Hf O O O O Hf O Hf Hf O O Hf Hf O O Hf O Hf Hf O Hf O Hf O Hf O O O O O Hf O O Hf O O O Hf O O O O O O O O O O O Hf O Hf O O Ge Ge O O Ge O O O O O Ge O Ge Ge O O Ge Ge O O O O", "tags": "110110010111001001101111011001000100010100000111100100100011011010001010111222122112212221121211222211121221122221121111221122121121211221221112111111111111111111111111", "positions_angstrom": [[4.33, 10.056, 11.415], [3.397, 6.84, 9.642], [6.627, 9.704, 5.347], [9.464, 2.235, 12.001], [7.722, 6.936, 19.694], [6.718, 4.893, 7.541], [4.509, 2.993, 8.254], [5.898, 2.9, 9.081], [7.6, 8.615, 7.639], [0.122, 0.955, 12.116], [5.161, 5.94, 11.18], [7.923, 1.802, 11.752], [5.556, 5.339, 5.204], [1.045, 4.351, 5.864], [4.345, 9.954, 9.812], [8.348, 3.036, 8.204], [1.243, 9.675, 5.478], [7.33, 4.823, 10.119], [10.427, 6.33, 10.228], [0.204, 8.68, 6.254], [4.486, 1.811, 18.319], [6.998, 0.866, 12.756], [2.94, 0.368, 11.8], [0.81, 7.694, 10.123], [4.457, 6.346, 7.323], [0.094, 4.493, 15.745], [3.92, 6.978, 11.17], [7.862, 9.688, 6.424], [9.864, 2.401, 6.167], [8.35, 5.227, 14.095], [4.021, 10.445, 8.364], [7.293, 3.114, 5.756], [2.915, 6.08, 5.23], [0.729, 3.389, 9.807], [3.371, 5.82, 8.386], [4.822, 3.277, 6.674], [7.117, 3.914, 8.784], [9.095, 9.108, 9.791], [1.555, 5.878, 6.12], [6.701, 6.184, 10.782], [3.652, 4.265, 8.803], [3.831, 10.454, 5.243], [1.917, 5.953, 7.701], [3.85, 1.557, 8.453], [6.113, 4.17, 6.202], [1.528, 0.852, 11.145], [6.822, 7.43, 9.731], [2.498, 10.464, 16.711], [5.656, 0.262, 12.011], [1.891, 1.73, 6.096], [5.171, 9.845, 7.382], [1.771, 2.366, 10.57], [8.015, 0.734, 6.912], [0.844, 2.901, 6.601], [1.077, 9.742, 16.518], [9.223, 9.119, 5.746], [2.683, 10.059, 7.528], [0.941, 3.118, 8.214], [0.217, 9.048, 9.461], [8.173, 7.96, 9.023], [2.395, 0.167, 6.041], [4.326, 8.466, 11.725], [7.478, 3.442, 19.616], [8.362, 2.306, 6.733], [1.032, 10.343, 9.973], [4.749, 7.971, 5.324], [0.517, 7.113, 5.863], [4.431, 6.442, 5.709], [9.21, 6.642, 9.122], [0.293, 8.938, 7.861], [9.862, 3.028, 10.644], [5.069, 9.499, 5.783], [6.482, 1.765, 13.998], [6.04, 1.849, 19.642], [0.818, 2.148, 19.522], [3.668, 9.076, 21.977], [4.785, 7.327, 22.266], [6.15, 0.324, 23.738], [2.861, 5.62, 17.023], [3.666, 5.581, 21.977], [4.783, 0.326, 22.263], [1.422, 6.708, 14.493], [9.636, 2.276, 18.231], [7.449, 9.07, 23.366], [3.668, 2.078, 21.975], [0.089, 7.284, 20.233], [8.918, 5.573, 21.978], [6.194, 2.07, 21.78], [8.593, 0.32, 23.788], [0.035, 4.034, 20.132], [9.972, 9.66, 13.529], [2.2, 9.074, 23.37], [1.114, 6.142, 16.306], [3.344, 3.828, 23.79], [4.787, 3.328, 16.243], [4.962, 3.729, 20.057], [8.593, 3.819, 23.787], [4.783, 3.829, 22.263], [8.598, 7.322, 23.794], [7.445, 2.069, 23.364], [6.06, 1.907, 15.903], [5.013, 0.047, 20.079], [2.479, 5.764, 19.532], [2.197, 2.076, 23.366], [3.608, 10.415, 18.39], [0.901, 3.827, 23.739], [8.92, 9.07, 21.977], [0.733, 9.223, 19.601], [5.03, 0.214, 16.035], [10.037, 7.322, 22.269], [10.033, 3.821, 22.264], [0.948, 9.065, 21.786], [7.448, 5.571, 23.366], [2.048, 3.122, 18.384], [6.844, 8.853, 19.821], [3.349, 7.329, 23.796], [8.774, 0.324, 18.182], [0.244, 10.353, 17.805], [8.122, 3.19, 16.013], [7.52, 0.302, 19.78], [6.196, 9.068, 21.782], [6.156, 7.322, 23.74], [3.838, 3.832, 17.927], [3.395, 8.792, 14.317], [6.151, 3.825, 23.738], [2.197, 5.577, 23.369], [2.121, 0.553, 19.545], [0.944, 2.07, 21.782], [7.977, 5.16, 18.015], [3.72, 7.009, 18.536], [6.196, 5.572, 21.781], [10.447, 6.025, 18.171], [0.946, 5.57, 21.784], [2.619, 8.633, 19.212], [10.151, 0.391, 20.165], [3.344, 0.328, 23.788], [8.917, 2.069, 21.974], [5.139, 7.38, 20.056], [0.906, 7.321, 23.745], [0.902, 0.326, 23.739], [0.33, 10.194, 15.172], [6.471, 5.255, 19.643], [9.039, 8.792, 18.856], [10.034, 0.321, 22.264], [6.117, 8.348, 15.171], [9.263, 7.885, 13.925], [8.272, 3.395, 17.894], [9.245, 3.945, 14.833], [6.443, 8.954, 17.927], [2.81, 6.576, 12.266], [8.808, 6.504, 13.021], [7.112, 1.871, 17.76], [4.069, 8.454, 17.16], [1.117, 8.9, 12.675], [9.66, 2.901, 13.466], [9.952, 6.103, 11.757], [8.871, 6.916, 18.279], [0.821, 5.004, 9.93], [2.223, 7.775, 13.415], [0.792, 5.648, 19.86], [8.095, 10.283, 13.216], [7.357, 6.743, 12.13], [4.542, 9.078, 15.581], [7.311, 8.706, 16.392], [5.133, 5.494, 18.21], [8.417, 7.361, 16.631], [8.14, 10.251, 16.346], [1.051, 8.145, 16.834]]}, "structure_after_r2SCAN": {"cell_angstrom": [10.5, 10.5, 29.0], "elements": "Si O O Si O O Si O O O O O O O O O O O Si Si O Si O O O O Si Si O O Si O O Si Si O Si O Si Si O O O O Si Si O O O O O O O Si Si O O O Si Si Si O O Si O O O Si O O O Si O Hf Hf O Hf O O O Hf O O Hf O O O O O O Hf Hf Hf O O O O Hf O Hf Hf O O Hf Hf O O Hf O Hf Hf O Hf O Hf O Hf O O O O O Hf O O Hf O O O Hf O O O O O O O O O O O Hf O Hf O O Ge Ge O O Ge O O O O O Ge O Ge Ge O O Ge Ge O O O O", "tags": "110110010111001001101111011001000100010100000111100100100011011010001010111222122112212221121211222211121221122221121111221122121121211221221112111111111111111111111111", "positions_angstrom": [[4.245, 9.923, 11.402], [3.357, 6.838, 9.63], [6.627, 9.704, 5.347], [9.405, 1.999, 11.967], [7.565, 6.411, 19.713], [6.718, 4.893, 7.541], [4.509, 2.993, 8.254], [5.895, 2.907, 9.082], [7.6, 8.615, 7.639], [0.086, 0.762, 12.096], [5.125, 5.857, 11.108], [7.873, 1.555, 11.698], [5.556, 5.339, 5.204], [1.045, 4.351, 5.864], [4.253, 9.878, 9.801], [8.348, 3.036, 8.204], [1.243, 9.675, 5.478], [7.349, 4.805, 10.122], [10.351, 6.241, 10.217], [0.204, 8.68, 6.254], [4.316, 1.251, 18.313], [6.963, 0.606, 12.695], [2.878, 0.241, 11.838], [0.764, 7.585, 10.116], [4.457, 6.346, 7.323], [-0.11, 4.123, 15.727], [3.866, 6.863, 11.158], [7.862, 9.688, 6.424], [9.864, 2.401, 6.167], [8.215, 4.916, 14.023], [4.021, 10.445, 8.364], [7.293, 3.114, 5.756], [2.915, 6.08, 5.23], [0.676, 3.285, 9.815], [3.371, 5.82, 8.386], [4.822, 3.277, 6.674], [7.117, 3.914, 8.784], [9.093, 9.046, 9.803], [1.555, 5.878, 6.12], [6.668, 6.14, 10.78], [3.652, 4.265, 8.803], [3.831, 10.454, 5.243], [1.917, 5.953, 7.701], [3.85, 1.557, 8.453], [6.113, 4.17, 6.202], [1.49, 0.741, 11.146], [6.824, 7.416, 9.771], [2.364, 9.999, 16.747], [5.601, 0.08, 11.96], [1.891, 1.73, 6.096], [5.171, 9.845, 7.382], [1.726, 2.253, 10.566], [8.015, 0.734, 6.912], [0.844, 2.901, 6.601], [0.92, 9.34, 16.522], [9.223, 9.119, 5.746], [2.683, 10.059, 7.528], [0.941, 3.118, 8.214], [0.207, 8.956, 9.458], [8.156, 7.928, 9.015], [2.395, 0.167, 6.041], [4.221, 8.345, 11.736], [7.269, 2.892, 19.586], [8.362, 2.306, 6.733], [1.055, 10.224, 9.97], [4.749, 7.971, 5.324], [0.517, 7.113, 5.863], [4.431, 6.442, 5.709], [9.172, 6.592, 9.081], [0.293, 8.938, 7.861], [9.816, 2.857, 10.648], [5.069, 9.499, 5.783], [6.46, 1.441, 13.984], [5.863, 1.302, 19.614], [0.629, 1.559, 19.494], [3.478, 8.49, 21.959], [4.595, 6.741, 22.248], [5.96, -0.262, 23.72], [2.657, 5.125, 16.997], [3.476, 4.995, 21.959], [4.593, -0.26, 22.245], [1.317, 6.268, 14.436], [9.45, 1.755, 18.2], [7.259, 8.484, 23.348], [3.478, 1.492, 21.957], [-0.1, 6.699, 20.224], [8.728, 4.987, 21.96], [6.004, 1.484, 21.762], [8.403, -0.266, 23.77], [-0.138, 3.461, 20.103], [9.882, 9.358, 13.542], [2.01, 8.488, 23.352], [0.941, 5.734, 16.255], [3.154, 3.242, 23.772], [4.597, 2.797, 16.233], [4.775, 3.173, 20.043], [8.403, 3.232, 23.769], [4.592, 3.243, 22.245], [8.408, 6.736, 23.776], [7.255, 1.483, 23.346], [5.91, 1.434, 15.853], [4.847, -0.533, 20.066], [2.319, 5.187, 19.514], [2.007, 1.49, 23.348], [3.42, 9.866, 18.443], [0.711, 3.241, 23.721], [8.729, 8.484, 21.959], [0.546, 8.656, 19.588], [4.942, -0.283, 15.949], [9.847, 6.736, 22.251], [9.843, 3.235, 22.246], [0.758, 8.479, 21.768], [7.258, 4.985, 23.348], [1.88, 2.526, 18.385], [6.67, 8.305, 19.806], [3.159, 6.743, 23.778], [8.606, -0.201, 18.149], [0.109, 9.932, 17.835], [7.946, 2.801, 15.996], [7.333, -0.247, 19.722], [6.006, 8.482, 21.764], [5.966, 6.736, 23.722], [3.646, 3.282, 17.901], [3.254, 8.372, 14.35], [5.961, 3.239, 23.72], [2.007, 4.991, 23.351], [1.941, -0.04, 19.613], [0.754, 1.484, 21.764], [7.832, 4.641, 18.081], [3.542, 6.452, 18.494], [6.005, 4.986, 21.763], [10.316, 5.516, 18.144], [0.756, 4.984, 21.766], [2.42, 8.046, 19.19], [9.941, -0.178, 20.153], [3.153, -0.258, 23.77], [8.727, 1.483, 21.956], [4.97, 6.784, 20.03], [0.716, 6.735, 23.727], [0.712, -0.26, 23.721], [0.192, 9.89, 15.202], [6.274, 4.74, 19.631], [8.924, 8.242, 18.81], [9.843, -0.265, 22.246], [5.967, 7.788, 15.169], [9.186, 7.594, 14.031], [8.095, 2.879, 17.88], [9.034, 3.605, 14.812], [6.316, 8.35, 17.905], [2.76, 6.341, 12.203], [8.707, 6.265, 13.045], [6.95, 1.35, 17.7], [3.914, 7.949, 17.158], [1.016, 8.599, 12.718], [9.54, 2.592, 13.469], [9.846, 6.018, 11.741], [8.727, 6.381, 18.29], [0.726, 4.898, 9.958], [2.087, 7.412, 13.41], [0.626, 5.077, 19.831], [8.031, 9.976, 13.105], [7.266, 6.622, 12.181], [4.428, 8.578, 15.589], [7.19, 8.127, 16.366], [4.952, 4.928, 18.179], [8.275, 6.772, 16.623], [8.014, 9.672, 16.331], [0.837, 7.734, 16.793]]}, "run_times": ["melt and quench of 2 cells with the learned potential PET-MAD, 64 runs (168 atoms): 2,081 to 5,471 s each on 4 vCPUs (AMD EPYC, Intel Xeon).", "r²SCAN relaxation, 127 runs (168 atoms): 105 to 749 s each on 16 vCPUs (AMD EPYC, Intel Xeon).", "HSE06 single point, 4 runs (168 atoms): 431 to 1,491 s each on 16 vCPUs (AMD EPYC, Intel Xeon)."]}